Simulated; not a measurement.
{"formula": "C8H22Al2F2N2O8P2", "space_group": "P-1", "property": "band gap", "method": {"name": "HSE06, without phonons or spin–orbit coupling, but for the values that name the coupling", "program": "dft"}, "notes": ["Coordinates of k are in the reciprocal axes of the conventional cell."], "structure": {"cell": {"a": 4.975, "b": 9.104, "c": 10.513, "alpha": 64.81, "beta": 85.12, "gamma": 77.54}, "sites": [["N", "2i", 0.0476, 0.3635, 0.1926], ["H", "2i", 0.1058, 0.7023, 0.7986], ["H", "2i", -0.0358, 0.1468, 0.4624], ["H", "2i", 0.138, 0.5941, 0.0589], ["H", "2i", 0.1743, 0.2183, 0.5413], ["H", "2i", 0.1958, 0.5169, 0.5449], ["H", "2i", 0.2181, 0.413, 0.929], ["H", "2i", 0.2311, 0.4499, 0.3107], ["H", "2i", 0.2403, 0.2967, 0.1816], ["H", "2i", 0.2342, 0.3872, 0.7258], ["H", "2i", 0.3195, 0.1374, 0.4186], ["H", "2i", 0.3756, 0.5698, 0.6505], ["Al", "2i", 0.2938, 0.8835, 0.1769], ["C", "2i", 0.0114, 0.48, 0.9363], ["C", "2i", 0.0644, 0.3831, 0.3269], ["C", "2i", 0.1362, 0.2105, 0.4441], ["C", "2i", 0.2013, 0.5156, 0.6486], ["P", "2i", 0.2981, 0.8983, 0.8746], ["O", "2i", 0.0186, 0.0513, 0.1413], ["O", "2i", 0.3701, 0.8353, 0.032], ["O", "2i", 0.4031, 0.7628, 0.8262], ["O", "2i", 0.4202, 0.0545, 0.7903], ["F", "2i", 0.23, 0.715, 0.3131]], "relaxed_in": "r²SCAN+rVV10", "starting_structure": "a measured one from the Crystallography Open Database"}, "values": {"band_gap_eV": 7.66, "gap_type": "indirect, but nearly direct", "valence_top_at": "zone-boundary point k = (0, 0, 0.5)", "conduction_bottom_at": "Γ", "least_direct_gap_eV": 7.67, "least_direct_gap_at": "Γ", "band_gap_with_spin_orbit_eV": 7.66}, "ground_state": {"method": "r²SCAN+rVV10", "program": "dft", "energy_above_hull_meV_per_atom": 66, "band_gap_eV": 6.42, "magnetic_order": "none"}, "notes_on_the_results": {"notes": ["Spin–orbit coupling doesn't change the gap in r²SCAN on this structure, and so is taken not to change HSE06's.", "The remaining notes are on the crystal's structure and ground state.", "Its volume ends 5% smaller than in the measured structure from which it began. The calculation leaves out thermal and zero-point expansion."], "on_the_method": {"known_error": "In our tests on 19 crystals other than halides to which it gave over 6 eV, HSE06 missed the measured gap, mostly an edge of absorption, by 0.65 eV on average, and was usually too narrow."}}, "run_times": {"this_property": ["HSE06 single point with band energies (46 atoms, 16 k-points, bands at 4 k-points): 30 s on 16 vCPUs (AMD EPYC).", "r²SCAN single point, 2 runs (46 atoms): 8 s (30 k-points) and 23 s (112 k-points) on 16 vCPUs (AMD EPYC).", "r²SCAN single point with band energies, 2 runs (46 atoms, 30 k-points): 7 s (bands at 14 k-points) and 20 s (bands at 114 k-points) on 16 vCPUs (AMD EPYC).", "r²SCAN+SOC single point with band energies (46 atoms, 30 k-points, with a search for the band edges over many further k-points): 23 s on 16 vCPUs (AMD EPYC).", "Together these used 30 vCPU-minutes.", "Of these, the runs added for a study of the band edges with spin–orbit coupling (methods run: r²SCAN, r²SCAN+SOC) used 22 vCPU-minutes.", "A calculation may also rest on runs that weren't added for it."]}}